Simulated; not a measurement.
{"formula": "Sr2Mo2N5", "space_group": "Pmm2", "property": "optical response and colour of a metal", "method": {"name": "r²SCAN", "program": "dft", "known_error": "In our tests on 21 metals, its reflectance near 633 nm missed the measured one by 4 percentage points in the median, but by 19 to 28 in copper, TiN and AuAl₂, and in an earlier test by 38 in VN."}, "notes": ["The spectrum is that of independent particles, without local fields or spin–orbit coupling. The free electrons' damping isn't calculated, but taken as 0.1 eV. The transitions between bands are smeared by 0.1 eV, and their lifetimes, which would smooth peaks and dips, are left out.", "A reflectance is a flat surface's at normal incidence, and the colour is that of its mirror reflection in daylight. They and ε are means over polarisations. The film is free-standing and has that mean ε, and the sunlight is AM1.5G. The sphere is far smaller than the wavelength, and a value for a range is a mean over photon energy.", "The lowest plasmon is taken as the first energy at which ε₁ rises through zero with an ε₂ under 2, or under 5 if that zero is sharp. The strongest peak of energy loss can lie far higher."], "structure": {"cell": {"a": 3.521, "b": 7.743, "c": 5.081}, "sites": [["Sr", "1a", 0, 0, 0], ["Sr", "1b", 0, 0.5, 0.0665], ["Mo", "2h", 0.5, 0.2364, 0.5294], ["N", "1c", 0.5, 0, 0.6269], ["N", "2g", 0, 0.3038, 0.6509], ["N", "2h", 0.5, 0.2509, 0.1814]], "relaxed_in": "r²SCAN", "starting_structure": "a guess, made by putting other elements into another crystal's structure, and relaxing or resizing it with learned potentials"}, "values": {"unscreened_plasma_energy_of_free_electrons_eV": 2.16, "least_unscreened_plasma_energy_over_polarisations_eV": 1.75, "polarisation_of_plasmon_and_onset": "along b", "lowest_plasmon_eV": 0.96, "interband_onset_eV": null, "width_of_clear_window_above_plasmon_eV": 0.0, "reflectance_percent": {"450 nm": 32, "550 nm": 29, "633 nm": 26, "650 nm": 27}, "permittivity_at_633_nm": {"ε1": 7.0, "ε2": 3.6}, "interband_ε2": {"0.5 eV": 3.3, "0.75 eV": 1.8, "1 eV": 2.5, "1.25 eV": 4.7, "1.5 eV": 2.3, "2 eV": 3.0, "3 eV": 5.8, "5 eV": 5.1}, "colour_CIELAB": {"L*": 60, "a*": -4, "b*": -5, "C*": 6}, "sunlight_absorbed_by_an_opaque_piece_percent": 72, "daylight_through_a_10_nm_film_percent": 58, "width_of_hyperbolic_range_eV": 0.18, "absorption_of_a_small_sphere_in_water_um2_per_um3": {"400 to 700 nm": 8.5, "700 to 1350 nm": 4.0}, "mean_interband_ε2_from_800_to_2500_nm": 2.7}, "ground_state": {"method": "r²SCAN", "program": "dft", "energy_above_hull_meV_per_atom": 0, "magnetic_order": "none"}, "notes_on_the_results": {"notes": ["The free electrons' plasma energy is 2.16 eV (2.2 along a, 2.5 along b and 1.8 along c). The plasmon is given for light polarised along b, where the crystal conducts best. With the transitions between bands, the lowest plasmon lies at 0.96 eV, where that polarisation's ε₁ rises through zero and ε₂, with the free electrons' part, is 1.8. By axis, the lowest plasmons are: none under 8 eV (a zero at 0.59 eV is too damped) along a, 0.96 eV along b and 0.60 eV along c.", "Up to 8 eV, the mean ε₂ of the transitions between bands has local peaks of 4.7 at 1.2 eV, 7.0 at 2.8 eV, 7.3 at 4.0 eV and 7.8 at 6.4 eV. For light polarised along b, the ε₂ of the transitions between bands is already over 1 at 0.3 eV, the lowest energy that is looked at, so no onset is given. But it falls under 1 higher up. Counting only energies below 5 eV, it stays there longest from 1.14 eV, and that stretch ends at 1.39 eV. It is over 1 at the plasmon, so no clear window, in which it would stay under 1, opens there.", "At 633 nm, by axis, ε is 9.8 + 2.3i along a, 4.3 + 7.6i along b and 7.0 + 0.97i along c. Depending on the polarisation, it reflects 27% along a, 31% along b and 21% along c, a contrast of 11 points by the unrounded values.", "Between 0.5 and 5 eV, a small sphere of it in water absorbs with its most prominent peak at 4.88 eV, where its cross-section for each volume is 47 μm² per μm³ and ε is −0.07 + 4.6i for the polarisation that absorbs most. The sphere's plasmon needs ε₁ near −3.5 and a small ε₂.", "From 0.67 eV to 0.85 eV the crystal is hyperbolic: ε₁ is negative for one polarisation and positive for another, and in both larger in size than ε₂. The loss matters least at 0.71 eV, where ε is 5.3 + 3.2i along a, −7.8 + 4.5i along b and 2.5 + 1.3i along c. Its lower end is set by the positive ε₁, and just beyond it ε is 3.2 + 3.2i along a. Its upper end is set by the negative ε₁, and just beyond it ε is −2.4 + 2.4i along b."]}, "run_times": {"this_property": ["r²SCAN single point with independent-particle optics (9 atoms, 420 k-points, 63 empty bands, k·p interpolation between the k-points): 19 min on 4 vCPUs (AMD EPYC)."]}}